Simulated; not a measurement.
{"formula": "C12H6O4S4", "space_group": "P2_1/c", "property": "orbital make-up of the electronic states", "method": {"name": "r²SCAN+rVV10, with Löwdin's projections of the states", "program": "our DFT code", "known_error": "In our tests on 61 crystals, our DFT code and VASP agreed within 0.05 eV on a centre and 1 point on a share nine times in ten, but another choice of orbitals often changes a share by 10 to 60% of itself, and typically moves a centre by 0.1 eV, or by 0.3 for an early metal's d and 0.7 for a metal's p."}, "notes": ["Our DFT code projects the states on free atoms' orbitals, made orthogonal by Löwdin's method, and our own script averages over energy, so counts and shares are approximate.", "A shell's centre is the mean energy of the middle 80% of its filled states, over all its element's atoms, and its marks are the means around their 10% and 90% points. Its count includes its share of the bonds, so a formally empty shell has one too.", "Energies are from the valence-band top, and states are counted down to −12 eV. A shell may have gaps between its marks, so its centre is a mean and needn't be a level. Weight in a distant band can pull a mark far out, and the centre too.", "The shares of the highest filled and the lowest empty state are means over any states that are degenerate with them. Those within 0.3 eV can differ, since a flatter band nearby can outweigh that state.", "The rest of the states lies in shells that aren't named, such as most elements' outer s, or in no orbital, as between the atoms."], "caution": "Some of these results are doubtful; see the notes after them.", "structure": {"cell": {"a": 6.516, "b": 16.136, "c": 6.079, "beta": 103.06}, "sites": [["C", "4e", 0.0443, 0.0277, 0.0875], ["C", "4e", 0.0827, 0.1306, 0.4178], ["C", "4e", 0.1045, 0.177, 0.6167], ["C", "4e", 0.2485, 0.0441, 0.1892], ["C", "4e", 0.2687, 0.1013, 0.3741], ["C", "4e", 0.3142, 0.1828, 0.7235], ["H", "4e", 0.0228, 0.7041, 0.8202], ["H", "4e", 0.3827, 0.2136, 0.8806], ["H", "4e", 0.3828, 0.0157, 0.1427], ["O", "4e", 0.2247, 0.6549, 0.4446], ["O", "4e", 0.2644, 0.5392, 0.1917], ["S", "4e", 0.1269, 0.5912, 0.2879], ["S", "4e", 0.4774, 0.1325, 0.5816]], "relaxed_in": "r²SCAN+rVV10", "starting_structure": "a measured one from the Crystallography Open Database"}, "values": {"filled_shells": {"C 2p": {"electrons_per_atom": 2.7, "centre_eV": -5.56, "lower_mark_eV": -9.8, "upper_mark_eV": -1.5}, "H 1s": {"electrons_per_atom": 0.6, "centre_eV": -7.14, "lower_mark_eV": -10.2, "upper_mark_eV": -4.8}, "O 2p": {"electrons_per_atom": 4.8, "centre_eV": -4.6, "lower_mark_eV": -7.9, "upper_mark_eV": -2.7}, "S 3p": {"electrons_per_atom": 2.6, "centre_eV": -5.45, "lower_mark_eV": -9.7, "upper_mark_eV": -2.0}}, "shares_within_0.3_eV_of_the_valence_band_top_percent": {"C 2p": 95, "S 3p": 2, "O 2p": 1, "the rest": 1}, "shares_within_0.3_eV_of_the_conduction_band_bottom_percent": {"C 2p": 79, "S 3p": 13, "O 2p": 5, "the rest": 3}, "shares_of_the_highest_filled_state_percent": {"C 2p": 95, "S 3p": 2, "O 2p": 1, "the rest": 2}, "shares_of_the_lowest_empty_state_percent": {"C 2p": 79, "S 3p": 13, "O 2p": 5, "the rest": 3}}, "ground_state": {"method": "r²SCAN+rVV10", "program": "our DFT code", "energy_above_hull_meV_per_atom": 358, "magnetic_order": "none"}, "notes_on_the_results": {"notes": ["What a shell has below the lowest energy that is counted, as in the 2s bands of N, O and F, is left out, so its count can be short. That limit may run through a band here, so the marks and centres of H 1s may depend on it.", "The remaining notes are on the crystal's structure and ground state.", "In our tests on crystals of molecules, so narrow a gap in r²SCAN+rVV10 was typically 25 to 40% narrower than HSE06's, which may itself be too narrow."]}, "run_times": {"this_property": ["Our DFT code, r²SCAN+rVV10 single point with density of states (52 atoms, 60 k-points, 360-point k-mesh for the density of states): 2.9 min on 16 vCPUs (Intel Xeon)."]}}